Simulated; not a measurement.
{"step": "cyclo[CH(CH3)CH2CH2CH2CH2]* → cyclo[C(CH3)CH2CH2CH2CH2]* + H*", "face": "D0₂₃-ZrAl₃(110)", "about": "Part of a network of reactions for the thermal atomic layer deposition of ZrAl3 on itself. The slab was cut from the crystal at rev-vdW-DF2's lattice (a = 4.007, c = 17.296 Å), and is 8.6 Å thick, with its lowest 57% of atoms held and Al outermost. In rev-vdW-DF2 it had the lowest surface energy of 26 endings of 5 low-index faces that aren't polar, each in its smallest cell, at chemical potentials midway between those of the film's equilibria with its two neighbouring solids. In rev-vdW-DF2's tests of this slab with Cl, CO and an adatom, a finer k-mesh than the energies' moved an energy of adsorption by up to 0.03 eV (1.9%), a wider cell (where the site was the same) by 0.01 eV (0.7%), and more held layers by 0.05 eV (3.6%), where the percentages are of those energies' mean size. The film is taken to be this form of the crystal, though it may grow in another, or be amorphous.", "method": "Plane-wave PAW DFT in our DFT code. rev-vdW-DF2 made the structures and vibrations, from starts that learned potentials proposed, and r²SCAN+rVV10, optB88-vdW and RPBE are single points on those structures. optB88-vdW is close kin to rev-vdW-DF2, so their agreement shows little, and RPBE has no dispersion, so it binds large fragments too weakly. A star marks what is adsorbed. Each fragment is alone in its cell on a clean face, where a film that grows is crowded and rough. Energies are electronic, with no zero-point energy unless they say so. The slab is Al66Zr18, with its lowest 48 atoms held, in a cell of 1.47 nm² by 27.5 Å, with a dipole correction. Its k-mesh is 2×2 shifted for structures and 3×3 shifted for energies, which are extrapolated from a Gaussian smearing of 0.2 eV. Each energy had a search for lower electronic states. rev-vdW-DF2's also tested for a magnet, and the other methods have spin only where it found one. Wavenumbers are with the slab held still, so by the reduced mass the stretch of a bond to one of its atoms is too low, by up to about half where that atom is much the lighter. Reactants and products are each at their lowest found, and apart, from runs that aren't among those timed here. Free molecules and solids were relaxed in rev-vdW-DF2 too, in cells and meshes of their own, and each method has one cutoff for them and the slab. Atoms count as bonded within 1.22 times the sum of their covalent radii plus 0.1 Å, and hollows of different stacking aren't told apart.", "search": "The learned potential PET-MAD began 18 scans and 40 guesses with the bonds half made, and refined the lowest, which it also tried at 24 other places. Another learned potential climbed from 32 copies of the lowest tops. DFT tried 3 of the lowest paths, and a lower one may exist. Moves between sites and conformers are taken to be faster than the step. One calculator jumped between all these structures, which is the likely cause of any warning on its trajectory's energy.", "known_errors": ["Against 15 barriers of small molecules on Ru, Rh, Ir and NiAl, derived from measurements (three are those of functionals that match molecular beams, one of them RPBE), the mean absolute error was 0.41 eV (46% of the mean size) in rev-vdW-DF2, 0.50 (55%) in r²SCAN+rVV10, 0.35 (39%) in optB88-vdW and 0.16 (18%) in RPBE. On average rev-vdW-DF2 put the 7 from the gas 0.56 eV (77%) too low, the 5 splittings on the surface 0.29 eV (31%) too low and the 3 recombinations 0.28 eV (22%) too high. In rev-vdW-DF2, 29 differences between them of over 0.2 eV (0.87 on average) were 58% off, and 86% had the right sign. So rev-vdW-DF2 missed our pass mark (0.2 eV and 25%, with differences under 50% off and 85% right in sign). RPBE met it. Trends between faces are barely tested. No measured case had a halogen, a precursor or a large ligand, or was on Mo or a silicide.", "A random 162 steps were searched again on PET-MAD alone, about three times as hard and from another seed. In rev-vdW-DF2 its top was over 0.1 eV lower (about 14% of a typical barrier) in 24, and that much higher in 11. Only 10 of the lower ones were converged saddles that lead to the products, and those were at most 0.5 eV lower.", "As a test of the program alone, VASP made r²SCAN+rVV10 single points on the same structures for 1099 steps of smaller fragments without spin. Its barriers differed from our DFT code's by a mean 0.004 eV (0.6% of their mean size), and by at most 0.03."], "outcome": "The top is a saddle that was converged on DFT's forces, with a negative curvature along its mode. DFT relaxations from its two sides gave the structures before and after it. Those could stop at 0.05 eV/Å, so either may be a shelf and no true minimum.", "top_above_the_reactants_eV": {"rev-vdW-DF2": 1.39, "r²SCAN+rVV10": 1.44, "optB88-vdW": 1.45, "RPBE": 1.68, "range": "0.29 eV, 19% of their mean size (0.06 eV without RPBE)"}, "top_above_the_free_molecule_eV": {"rev-vdW-DF2": 0.9, "r²SCAN+rVV10": 0.98, "optB88-vdW": 0.87, "RPBE": 1.86, "range": "0.99 eV, 86% of their mean size (0.11 eV without RPBE)", "signs": "agree"}, "reaction_energy_eV": {"rev-vdW-DF2": 0.23, "r²SCAN+rVV10": 0.26, "optB88-vdW": 0.23, "RPBE": 0.56, "range": "0.33 eV, 103% of their mean size (0.03 eV without RPBE)", "signs": "agree"}, "rates": {"about": "By transition-state theory, at kT/h over the highest in free energy of the top and the two sides, with no tunnelling, diffusion or count of equivalent paths. Where two fragments meet, a constant is per site, and is to be multiplied by both coverages. The adsorbate's atoms vibrate harmonically on a rigid slab, with imaginary modes and those under 50 cm⁻¹ raised to that, which understates the entropy of what is loosely bound.", "°C": [200, 300, 400], "forward": {"rev-vdW-DF2_zero_point_change_to_the_top_eV": -0.18, "rev-vdW-DF2_prefactor_over_the_top_at_300_°C_per_s": "5.2e+11", "log10_rate_constant_per_s": {"rev-vdW-DF2": [-1.3, 1.0, 2.7], "r²SCAN+rVV10": [-1.8, 0.6, 2.3], "optB88-vdW": [-2.0, 0.5, 2.2], "RPBE": [-4.4, -1.5, 0.5], "range": [3.1, 2.5, 2.2], "range_without_RPBE": [0.7, 0.5, 0.5]}}, "backward": {"rev-vdW-DF2_zero_point_change_to_the_top_eV": -0.01, "rev-vdW-DF2_prefactor_over_the_top_at_300_°C_per_s": "1.3e+13", "log10_rate_constant_per_s": {"rev-vdW-DF2": [0.8, 3.0, 4.5], "r²SCAN+rVV10": [0.7, 2.9, 4.4], "optB88-vdW": [0.2, 2.5, 4.1], "RPBE": [1.2, 3.4, 4.8], "range": [1.0, 0.9, 0.7], "range_without_RPBE": [0.6, 0.5, 0.4]}}, "from_the_gas": {"about": "Of an ideal gas that is trapped at every collision, and then either leaves or takes this step, on 15 sites a nm².", "collisions_per_site_and_s_at_10_Pa": [8800.0, 8000.0, 7400.0], "log10_chance_per_collision": {"rev-vdW-DF2": [-12.6, -11.0, -9.9], "r²SCAN+rVV10": [-13.4, -11.7, -10.4], "optB88-vdW": [-12.2, -10.7, -9.6], "RPBE": [-22.8, -19.5, -17.1], "range": [10.6, 8.8, 7.5], "range_without_RPBE": [1.2, 1.0, 0.8]}}}, "in_rev-vdW-DF2": {"apart": {"cyclo[CH(CH3)CH2CH2CH2CH2]*": "no bond to the slab", "cyclo[C(CH3)CH2CH2CH2CH2]*": "C to 1 Al", "H*": "H to 2 Al"}, "along_the_path": {"before": {"eV_against_the_top_on_the_structures_mesh": -1.36, "parting_C5–H6_Å": 1.12, "bonded": "no bond to the slab"}, "top": {"eV_against_the_top_on_the_structures_mesh": 0.0, "parting_C5–H6_Å": 1.64, "bonded": "C to 1 Al; H to 2 Al"}, "after": {"eV_against_the_top_on_the_structures_mesh": -0.84, "parting_C5–H6_Å": 2.5, "bonded": "C to 1 Al; H to 2 Al"}}, "at_the_top": {"bonds_to_the_slab_Å": {"C5–Al(s)": [2.42], "H6–Al(s)": [1.72, 1.98]}, "own_bonds_Å": {"C1–C5": 1.51, "C5–C7": 1.53, "C7–C10": 1.54, "C10–C13": 1.55, "C5–C16": 1.53, "C13–C16": 1.53}, "bader_charge_e": -0.93, "bader_charges_e": {"C1": 0.01, "C5": -0.26, "C7": 0.02, "C10": 0.03, "C13": 0.03, "C16": 0.03}, "work_function_eV": {"clean": 4.21, "with_it": 3.96}, "largest_move_of_a_slab_atom_Å": 0.16, "wavenumbers_cm-1": "1098i 39 49 71 94 117 142 218 229 249 334 400 525 605 692 716 791 821 871 894 916 971 1001 1001 1022 1099 1130 1139 1161 1191 1218 1246 1269 1293 1295 1353 1407 1424 1426 1428 1434 1448 1511 2850 2870 2882 2890 2906 2923 2932 2951 2980 2985 2997", "structure_Å": "C1 0.00 0.00 2.78; H2 0.14 -0.11 3.88; H3 0.93 0.42 2.37; H4 -0.14 -1.01 2.36; C5 -1.19 0.90 2.51; H6 -0.64 1.67 1.18; C7 -2.54 0.35 2.99; H8 -2.94 -0.49 2.40; H9 -2.37 -0.06 4.01; C10 -3.50 1.56 3.06; H11 -4.18 1.56 2.20; H12 -4.12 1.52 3.97; C13 -2.58 2.81 3.04; H14 -2.84 3.55 3.81; H15 -2.65 3.32 2.06; C16 -1.15 2.26 3.21; H17 -0.38 2.94 2.82; H18 -0.93 2.09 4.28; Al(s) -1.60 0.71 0.13; Al(s) 0.46 2.81 -0.01"}}, "notes": ["In RPBE the reactant lies above the free molecule at this structure, so that method's rates here mean little.", "No barrier was sought between the gas and its adsorbed state."], "run_times": ["a search for a fragment's poses with the learned potential PET-MAD (102 atoms): 544 s on 16 vCPUs (AMD EPYC).", "a search for a step's saddles with the learned potential PET-MAD (102 atoms): 1,359 s on 16 vCPUs (AMD EPYC).", "rev-vdW-DF2 search for a saddle and its ends in our DFT code, with the learned potential PET-MAD choosing the steps, 2 runs (102 atoms): 416 to 541 s each on 16 vCPUs (AMD EPYC).", "rev-vdW-DF2 relaxation of a slab in our DFT code (84 atoms): 34 s on 16 vCPUs (Intel Xeon).", "rev-vdW-DF2 single point on a slab in our DFT code, with a search for lower electronic states, 3 runs (84 to 102 atoms): 20 to 343 s each on 16 vCPUs (AMD EPYC).", "r²SCAN+rVV10 single point on a slab in our DFT code, with a search for lower electronic states, 2 runs (84 to 102 atoms): 112 to 264 s each on 16 vCPUs (AMD EPYC, Intel Xeon).", "optB88-vdW single point on a slab in our DFT code, with a search for lower electronic states, 2 runs (84 to 102 atoms): 56 to 71 s each on 16 vCPUs (AMD EPYC).", "RPBE single point on a slab in our DFT code, with a search for lower electronic states, 2 runs (84 to 102 atoms): 30 to 46 s each on 16 vCPUs (AMD EPYC).", "searches for saddles and their ends with a learned potential, and not DFT (102 atoms): 29 s on one shared H100.", "rev-vdW-DF2 force constants of an adsorbate by finite differences in our DFT code, 3 runs (102 atoms): 511 to 1,159 s each on 16 vCPUs (AMD EPYC, Intel Xeon)."]}